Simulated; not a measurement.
{"formula": "Ni5Pd2Pt5", "space_group": "C2/m", "property": "plasma frequency and Fermi velocity", "method": {"name": "r²SCAN", "program": "The DFT code and BoltzTraP2 26.3.1", "known_error": "In our tests on 28 metals, its plasma frequencies missed the measured ones by 13% in the median and were mostly too high, most of all in the magnets Fe and FeSn, at 1.7 and 2.6 times the measured."}, "notes": ["BoltzTraP2 interpolated the bands from 7465 irreducible k-points. The sums over the Fermi surface are at 300 K, without spin–orbit coupling. The plasma frequency is Drude's, unscreened. All electrons are taken to have one mean free path λ, which isn't calculated. Correlations that make electrons heavier are left out.", "These are the figures of the magnetic order that is given, and can change much with that order.", "The remaining notes are on the crystal's structure and ground state.", "r²SCAN can give a metal moments that are too large, or that the real one lacks, and can choose the wrong order."], "structure": {"cell": {"a": 11.541, "b": 3.671, "c": 8.549, "beta": 116.61}, "sites": [["Ni", "2a", 0, 0, 0], ["Ni", "4i", 0.0808, 0, 0.745], ["Ni", "4i", 0.1688, 0, 0.4999], ["Pd", "4i", 0.3393, 0, 0.0049], ["Pt", "2d", 0, 0.5, 0.5], ["Pt", "4i", 0.2557, 0, 0.2594], ["Pt", "4i", 0.4168, 0, 0.7451]], "relaxed_in": "r²SCAN", "starting_structure": "a calculated one from the Alexandria database"}, "values": {"plasma_frequency_eV": 4.95, "rms_fermi_velocity_1e5_m_per_s": 3.41, "resistivity_times_mean_free_path_1e-16_ohm_m2": 8.88, "lowest_plasma_frequency_eV": 4.61, "highest_plasma_frequency_eV": 5.18, "resistivity_times_mean_free_path_along_best_axis_1e-16_ohm_m2": 8.39, "resistivity_times_mean_free_path_along_worst_axis_1e-16_ohm_m2": 9.89, "spin_polarisation_of_current_percent": 31}, "ground_state": {"method": "r²SCAN", "program": "dft", "energy_above_hull_meV_per_atom": 41, "magnetic_order": "ferromagnetic"}, "notes_on_the_results": {"notes": ["The plasma frequency is 5.18 eV at 11° from a, 5.03 along b and 4.61 at 11° from the normal to the ab plane, with a root mean square of 4.95.", "The resistivity times λ is 8.39 × 10⁻¹⁶ Ω m² along b, 8.51 at 15° from a and 9.89 at 15° from the normal to the ab plane, with a harmonic mean of 8.88.", "The mean plasma frequency is 4.00 eV for the majority spin and 2.91 eV for the minority spin, which add in squares. In these sums the two spins have 0.17 and 0.91 states per eV and atom, with root-mean-square velocities of 6.92 and 2.19 × 10⁵ m/s. With one relaxation time, the current's spin polarisation is 31%, in favour of the majority spin."]}, "run_times": {"this_property": ["r²SCAN single point with band energies, 40 runs (12 atoms, 525 k-points, spin-polarised): from 48 s (bands at 137 k-points) to 2.7 min (bands at 320 k-points) on 16 vCPUs, summing to 51 min.", "BoltzTraP2, band interpolation and Boltzmann transport, 4 runs (12 atoms, 22 bands): from 20 s (137 irreducible k-points) to 57 s (2,678 irreducible k-points) on 4 vCPUs (Intel Xeon), summing to 2.1 min.", "BoltzTraP2, band interpolation and Boltzmann transport (12 atoms, 22 bands, 7,465 irreducible k-points): 2.9 min on 32 vCPUs (AMD EPYC).", "Together these used 15 vCPU-hours."]}}